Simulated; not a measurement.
{"formula": "BaV13O18", "space_group": "P1", "property": "electric field gradients and quadrupole couplings", "method": {"name": "r²SCAN+U (U = 1 eV on V)", "program": "dft", "known_error": "In our tests on 74 crystals, none a known magnet or with a U, 83 quadrupole couplings lay typically 10% from the measured ones, but small ones can be far off, and in four salts with nearly degenerate d orbitals Fe's Mössbauer splittings were mostly 1.6 to 3 times too large."}, "notes": ["The gradients are for atoms at rest. Vzz is the tensor's principal value of largest size. A coupling is the size of eQVzz/h, for the isotope's tabulated quadrupole moment Q (Stone, IAEA, INDC(NDS)-0833, 2021). A site's number counts its element's sites in the structure's order.", "The gradients are those of the magnetic state, whose order, uneven filling of the orbitals or slight distortion can give a site a gradient or an asymmetry that the structure's symmetry forbids. Where it makes a site's atoms differ, the largest is given. An NQR line leaves out the hyperfine field of that order, which would split it.", "The remaining notes are on the crystal's structure and ground state.", "In our tests on oxides, the gap in r²SCAN with a U missed measured ones by 0.5 eV on average, and was about as often too wide as too narrow.", "r²SCAN+U can choose the wrong magnetic order, or give one to a crystal that really has none.", "With a U, an order of the d orbitals can distort a crystal far more than it really does."], "caution": "Some of these results are doubtful; see the notes after them.", "values": {"sites": {"Ba": {"Vzz_1e21_V_per_m2": -2.64, "asymmetry": 0.95, "isotope": "137Ba", "quadrupole_coupling_size_MHz": 15.1, "highest_NQR_line_MHz": 8.6}, "V1": {"Vzz_1e21_V_per_m2": -1.81, "asymmetry": 0.37, "Vzz_axis": "towards a neighbouring O", "isotope": "51V", "quadrupole_coupling_size_MHz": 2.27, "highest_NQR_line_MHz": 0.48}, "V2": {"Vzz_1e21_V_per_m2": -6.07, "asymmetry": 0.31, "Vzz_axis": "towards a neighbouring O", "isotope": "51V", "quadrupole_coupling_size_MHz": 7.63, "highest_NQR_line_MHz": 1.62}, "V3": {"Vzz_1e21_V_per_m2": -6.11, "asymmetry": 0.29, "Vzz_axis": "at 81° to its shortest bond (to O)", "isotope": "51V", "quadrupole_coupling_size_MHz": 7.68, "highest_NQR_line_MHz": 1.63}, "V4": {"Vzz_1e21_V_per_m2": 3.13, "asymmetry": 0.95, "Vzz_axis": "towards a neighbouring O", "isotope": "51V", "quadrupole_coupling_size_MHz": 3.93, "highest_NQR_line_MHz": 0.762}, "V5": {"Vzz_1e21_V_per_m2": -5.72, "asymmetry": 0.16, "Vzz_axis": "towards a neighbouring O", "isotope": "51V", "quadrupole_coupling_size_MHz": 7.19, "highest_NQR_line_MHz": 1.54}, "V6": {"Vzz_1e21_V_per_m2": -2.94, "asymmetry": 0.51, "Vzz_axis": "towards a neighbouring O", "isotope": "51V", "quadrupole_coupling_size_MHz": 3.69, "highest_NQR_line_MHz": 0.77}, "V7": {"Vzz_1e21_V_per_m2": -5.28, "asymmetry": 0.35, "Vzz_axis": "towards a neighbouring O", "isotope": "51V", "quadrupole_coupling_size_MHz": 6.64, "highest_NQR_line_MHz": 1.4}, "V8": {"Vzz_1e21_V_per_m2": -3.02, "asymmetry": 0.19, "Vzz_axis": "towards a neighbouring O", "isotope": "51V", "quadrupole_coupling_size_MHz": 3.8, "highest_NQR_line_MHz": 0.811}, "V9": {"Vzz_1e21_V_per_m2": -2.36, "asymmetry": 0.25, "Vzz_axis": "towards a neighbouring O", "isotope": "51V", "quadrupole_coupling_size_MHz": 2.97, "highest_NQR_line_MHz": 0.631}, "V10": {"Vzz_1e21_V_per_m2": -4.81, "asymmetry": 0.46, "Vzz_axis": "at 72° to its shortest bond (to O)", "isotope": "51V", "quadrupole_coupling_size_MHz": 6.04, "highest_NQR_line_MHz": 1.27}, "V11": {"Vzz_1e21_V_per_m2": -5.43, "asymmetry": 0.21, "Vzz_axis": "towards a neighbouring O", "isotope": "51V", "quadrupole_coupling_size_MHz": 6.83, "highest_NQR_line_MHz": 1.46}, "V12": {"Vzz_1e21_V_per_m2": 4.28, "asymmetry": 0.34, "Vzz_axis": "towards a neighbouring O", "isotope": "51V", "quadrupole_coupling_size_MHz": 5.38, "highest_NQR_line_MHz": 1.14}, "V13": {"Vzz_1e21_V_per_m2": -2.45, "asymmetry": 0.3, "Vzz_axis": "towards a neighbouring O", "isotope": "51V", "quadrupole_coupling_size_MHz": 3.08, "highest_NQR_line_MHz": 0.654}, "O1": {"Vzz_1e21_V_per_m2": -1.79, "asymmetry": 0.42, "isotope": "17O", "quadrupole_coupling_size_MHz": 1.11, "highest_NQR_line_MHz": 0.322}, "O2": {"Vzz_1e21_V_per_m2": -2.25, "asymmetry": 0.15, "isotope": "17O", "quadrupole_coupling_size_MHz": 1.39, "highest_NQR_line_MHz": 0.415}, "O3": {"Vzz_1e21_V_per_m2": 0.92, "asymmetry": 0.51, "isotope": "17O", "quadrupole_coupling_size_MHz": 0.571, "highest_NQR_line_MHz": 0.164}, "O4": {"Vzz_1e21_V_per_m2": 3.14, "asymmetry": 0.11, "isotope": "17O", "quadrupole_coupling_size_MHz": 1.94, "highest_NQR_line_MHz": 0.582}, "O5": {"Vzz_1e21_V_per_m2": -1.31, "asymmetry": 0.65, "isotope": "17O", "quadrupole_coupling_size_MHz": 0.811, "highest_NQR_line_MHz": 0.227}, "O6": {"Vzz_1e21_V_per_m2": 2.07, "asymmetry": 0.56, "isotope": "17O", "quadrupole_coupling_size_MHz": 1.28, "highest_NQR_line_MHz": 0.364}, "O7": {"Vzz_1e21_V_per_m2": -2.92, "asymmetry": 0.27, "isotope": "17O", "quadrupole_coupling_size_MHz": 1.81, "highest_NQR_line_MHz": 0.535}, "O8": {"Vzz_1e21_V_per_m2": -2.74, "asymmetry": 0.26, "isotope": "17O", "quadrupole_coupling_size_MHz": 1.69, "highest_NQR_line_MHz": 0.502}, "O9": {"Vzz_1e21_V_per_m2": 3.38, "asymmetry": 0.36, "isotope": "17O", "quadrupole_coupling_size_MHz": 2.09, "highest_NQR_line_MHz": 0.612}, "O10": {"Vzz_1e21_V_per_m2": 3.1, "asymmetry": 0.26, "isotope": "17O", "quadrupole_coupling_size_MHz": 1.92, "highest_NQR_line_MHz": 0.568}, "O11": {"Vzz_1e21_V_per_m2": -1.96, "asymmetry": 0.65, "isotope": "17O", "quadrupole_coupling_size_MHz": 1.21, "highest_NQR_line_MHz": 0.34}, "O12": {"Vzz_1e21_V_per_m2": -2.43, "asymmetry": 0.16, "isotope": "17O", "quadrupole_coupling_size_MHz": 1.5, "highest_NQR_line_MHz": 0.449}, "O13": {"Vzz_1e21_V_per_m2": 2.89, "asymmetry": 0.39, "isotope": "17O", "quadrupole_coupling_size_MHz": 1.79, "highest_NQR_line_MHz": 0.523}, "O14": {"Vzz_1e21_V_per_m2": -1.14, "asymmetry": 0.64, "isotope": "17O", "quadrupole_coupling_size_MHz": 0.705, "highest_NQR_line_MHz": 0.198}, "O15": {"Vzz_1e21_V_per_m2": 2.93, "asymmetry": 0.07, "isotope": "17O", "quadrupole_coupling_size_MHz": 1.81, "highest_NQR_line_MHz": 0.544}, "O16": {"Vzz_1e21_V_per_m2": 1.24, "asymmetry": 0.59, "isotope": "17O", "quadrupole_coupling_size_MHz": 0.765, "highest_NQR_line_MHz": 0.217}, "O17": {"Vzz_1e21_V_per_m2": -2.14, "asymmetry": 0.11, "isotope": "17O", "quadrupole_coupling_size_MHz": 1.32, "highest_NQR_line_MHz": 0.396}, "O18": {"Vzz_1e21_V_per_m2": -2.07, "asymmetry": 0.52, "isotope": "17O", "quadrupole_coupling_size_MHz": 1.28, "highest_NQR_line_MHz": 0.368}}}, "structure": {"cell": {"a": 7.205, "b": 7.786, "c": 7.819, "alpha": 110.62, "beta": 107.99, "gamma": 107.72}, "sites": [["Ba", "1a", 0, 0, 0], ["V", "1a", 0.0744, 0.5134, 0.1891], ["V", "1a", 0.1263, 0.19, 0.6779], ["V", "1a", 0.2405, 0.5766, 0.6335], ["V", "1a", 0.3342, 0.9506, 0.573], ["V", "1a", 0.4002, 0.6309, 0.0528], ["V", "1a", 0.4379, 0.3215, 0.5112], ["V", "1a", 0.4988, 0.0067, 0.9941], ["V", "1a", 0.5608, 0.6785, 0.4842], ["V", "1a", 0.6001, 0.3535, 0.9405], ["V", "1a", 0.6676, 0.0575, 0.4292], ["V", "1a", 0.7667, 0.4245, 0.3627], ["V", "1a", 0.8732, 0.802, 0.3085], ["V", "1a", 0.9227, 0.4863, 0.8046], ["O", "1a", 0.0508, 0.669, 0.4512], ["O", "1a", 0.114, 0.3774, 0.9379], ["O", "1a", 0.1626, 0.0625, 0.4214], ["O", "1a", 0.2259, 0.7314, 0.8948], ["O", "1a", 0.2605, 0.4352, 0.3748], ["O", "1a", 0.3096, 0.0967, 0.835], ["O", "1a", 0.3832, 0.7844, 0.3257], ["O", "1a", 0.4084, 0.4561, 0.7835], ["O", "1a", 0.499, 0.8293, 0.7221], ["O", "1a", 0.5027, 0.1727, 0.2737], ["O", "1a", 0.5881, 0.5374, 0.2092], ["O", "1a", 0.6195, 0.2157, 0.667], ["O", "1a", 0.665, 0.8994, 0.1631], ["O", "1a", 0.742, 0.5654, 0.6185], ["O", "1a", 0.7855, 0.2624, 0.1064], ["O", "1a", 0.8269, 0.9375, 0.566], ["O", "1a", 0.8819, 0.6208, 0.0478], ["O", "1a", 0.9561, 0.3322, 0.5469]], "relaxed_in": "r²SCAN+U (U = 1 eV on V)", "starting_structure": "a measured one from the Crystallography Open Database"}, "ground_state": {"method": "r²SCAN+U", "program": "dft", "energy_above_hull_meV_per_atom": 2, "magnetic_order": "ferrimagnetic", "kind_of_order_is_decided_in_this_method": false}, "notes_on_the_results": {"notes": ["By Löwdin's projections, V2's d orbitals hold 3.48 electrons, and dxy + dx²−y² − (dxz + dyz)/2 − dz² is −0.40, with z along the axis of Vzz; V3's d orbitals hold 3.36 electrons, and dxy + dx²−y² − (dxz + dyz)/2 − dz² is −0.58, with z along the axis of Vzz; V5's d orbitals hold 3.37 electrons, and dxy + dx²−y² − (dxz + dyz)/2 − dz² is −0.57, with z along the axis of Vzz. These counts move charge from anions to cations, so they compare only between sites with like neighbours, and to about 0.03 electron. A positive imbalance makes Vzz more positive, but uneven p orbitals, which aren't counted, often outweigh it.", "Where the asymmetry is near 1, Vzz's sign and axis say little.", "The remaining notes are on the crystal's structure and ground state.", "Its volume ends 7% larger than in the measured structure from which it began, which is beyond the usual error.", "The crystal's relaxation began in space group R-3 with 32 atoms in the primitive cell, and didn't keep that symmetry.", "The magnetic order is undecided, since the runs disagree on how the lowest states rank.", "The electrons with a U may settle in several states, and this is the lowest that a search found in this cell."]}, "run_times": {"this_property": ["r²SCAN+U single point with electric field gradients (32 atoms, 5×5×5 k-mesh, spin-polarised): 2.9 min on 16 vCPUs (AMD EPYC).", "r²SCAN+U single point (32 atoms, 5×5×5 k-mesh, spin-polarised): 4.6 min on 16 vCPUs (Intel Xeon).", "Together these used 2.0 vCPU-hours."]}}